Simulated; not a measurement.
{"material": "amorphous SiO₂/largely crystalline HfO₂ with an oxide layer of 50% Tm and 50% Zr", "family": "dipole layers between amorphous silica and largely crystalline hafnia", "design": {"dopant": "Tm", "codopant": "Zr", "share": 50}, "added_cations_1e14_per_cm2": {"Tm": 3.63, "Zr": 3.63}, "method": "Learned potentials made this structure. NEP89 quenched the two films, and PET-MAD relaxed them, and then, with every mass set to 25 u, melted the middle of the stack at 5000 K, held it at 3200 K for 4.5 ps, cooled it to 1400 K in 9 ps and then to 100 K, and relaxed it. r²SCAN in our DFT code at 500 eV (PAW, Γ point, dipole correction) then relaxed it for up to 12 steps, towards 0.12 eV/Å. Atoms tagged 0 stayed where the potentials put them, and those tagged 2 moved as one body. The undoped stacks' and crystalline oxides' values were calculated beforehand in our DFT code, with the same PAW files. A threshold shift is the vacuum step of a blank, which is the same stack with a layer of HfO₂, less this stack's. The learned potential is poor for open 4f shells, so it melted Lu in place of Tm, and only the DFT relaxation tells the two apart. There Tm is trivalent, with its 4f electrons held in the core, so their levels are left out of the gap.", "check_against_measurements": "This method missed its check: for six elements, differences between mean shifts were 0.32 V off, where 0.25 was allowed and predicting no change gives 0.44. That supports a large change's direction, and not its size. The other quantities are unchecked. No measured shift was compared for Tm. No measured shift was compared for Zr.", "limits": "There is no silicon channel, gate metal or fixed charge, and the layer was put at the interface by hand. The potentials have no explicit long-range electrostatics. PET-MAD's energies favour large dipoles more than r²SCAN's do, so it probably exaggerates differences between layers. The slab's free faces can set its gap. The melt's height is fixed by an assumed volume for each oxide, which the added thickness mostly repeats.", "note": "This is one small glass. Its step scatters from glass to glass by 0.6 to 1.2 V, depending on the layer, so only the mean of many is a prediction. A state's shares are as our DFT code divides it among the atoms, and another division would give other shares.", "caution": "Some of these results are doubtful; see the notes after them.", "zero_of_the_shifts": "The blank only adds HfO₂ to HfO₂, which should shift nothing, yet its vacuum step lies 0.26 ± 0.05 V from that of the stack with no layer, for an unknown cause. So the zero of these shifts is unsure by about that much, and those from the blank were mostly more negative than the measured ones. This layer's mean shift is negative from the blank and positive from the stack with no layer, so the calculation doesn't show which way it moves a threshold.", "threshold_shift_of_all_cells_V": {"mean": -0.135, "standard_error": 0.071, "cells": 128, "mean_from_the_stack_with_no_layer": 0.13}, "r2SCAN": {"vacuum_step_hafnia_less_silica_eV": -1.307, "slab_gap_eV": 3.458, "highest_filled_state_shares": {"O": 0.93, "Si": 0.07, "Hf": 0.0, "Tm": 0.0, "Zr": 0.0}, "lowest_empty_state_shares": {"O": 0.4, "Si": 0.0, "Hf": 0.6, "Tm": 0.0, "Zr": 0.0}, "threshold_shift_V": -0.281, "largest_force_left_eV_per_angstrom": 0.093, "dopants": {"Tm": {"effective_coordination_number": 4.91, "oxygen_bond_angstrom": 2.171, "share_of_its_oxygens_on_Si": 0.44, "share_of_its_oxygens_on_Hf": 0.38}, "Zr": {"effective_coordination_number": 5.24, "oxygen_bond_angstrom": 2.096, "share_of_its_oxygens_on_Si": 0.52, "share_of_its_oxygens_on_Hf": 0.33}}, "Si_O_Si_bridges": 41, "oxygens_on_one_Si": 13, "O_O_bonds": 0}, "structure_from_the_learned_potentials": {"cell_angstrom": [10.5, 10.5, 29.0], "elements": "O Si O O Si O O O O O O O Si Si O O Si Si O O Si O O O O O O Si Si O Si Si O Si Si Si O Si O O O Si Si O O O O O Si Si O O Si Si O O O O O O Si O O O O Si O O O O Si O O O O Hf O O Hf O O O O O O O Hf O O O O O O Hf O O O O Hf O O O Hf Hf O O Hf Hf O O O O O O O O Hf O Hf O Hf Hf O Hf O Hf O Hf O Hf Hf O Hf O O Hf O Hf Hf O O Hf O Hf O O Tm Zr O Tm Tm Zr Zr O Zr O O Tm O O O O O O O O", "tags": "1110101000100111000001001001111110110001010111110001001000010100101100101222221122111122212121221122121111222111111212221222212121112121222112111111111111111111111111", "positions_angstrom": [[2.966, 3.27, 10.456], [1.769, 8.357, 11.831], [9.156, 2.993, 11.619], [10.174, 3.996, 5.276], [5.607, 1.859, 11.743], [6.128, 1.006, 5.754], [4.889, 0.533, 12.38], [4.032, 7.667, 8.377], [0.287, 7.834, 7.592], [8.171, 8.088, 7.942], [2.545, 9.756, 12.164], [9.475, 1.37, 5.667], [5.433, 10.312, 6.648], [3.897, 4.03, 9.534], [9.689, 8.733, 9.938], [8.182, 8.654, 12.24], [9.619, 8.668, 8.342], [2.504, 10.096, 6.91], [2.319, 4.42, 5.655], [2.261, 8.677, 6.108], [0.765, 8.012, 6.048], [6.887, 6.762, 10.05], [1.303, 0.606, 6.537], [10.314, 9.224, 5.437], [0.212, 8.61, 12.232], [5.412, 8.695, 6.331], [7.575, 3.194, 5.578], [1.577, 4.312, 13.934], [4.164, 9.653, 11.997], [5.303, 4.712, 9.948], [6.993, 4.905, 13.877], [8.508, 1.59, 11.244], [10.443, 4.132, 9.787], [4.936, 7.294, 7.073], [6.001, 5.776, 11.026], [10.262, 4.204, 11.414], [6.409, 2.52, 7.88], [6.594, 1.3, 8.942], [6.242, 6.45, 7.52], [5.523, 1.724, 10.122], [8.523, 5.543, 8.5], [9.399, 9.282, 11.434], [10.264, 0.127, 6.321], [8.025, 1.31, 9.687], [0.945, 3.845, 12.501], [2.229, 7.329, 12.98], [4.803, 6.502, 11.788], [4.792, 8.762, 13.189], [9.132, 2.937, 5.985], [0.816, 5.0, 5.908], [6.099, 10.469, 8.131], [2.133, 7.942, 10.308], [6.217, 2.586, 6.255], [9.75, 4.507, 8.374], [9.791, 5.682, 11.746], [9.269, 3.171, 7.589], [0.504, 5.069, 7.506], [4.152, 6.164, 6.197], [0.719, 6.55, 5.344], [4.384, 9.271, 10.432], [3.755, 4.588, 6.427], [3.128, 4.865, 13.812], [2.544, 9.824, 8.502], [3.454, 4.271, 7.991], [9.533, 0.381, 11.549], [7.463, 6.754, 8.513], [7.157, 1.456, 12.16], [9.802, 7.985, 15.056], [3.888, 0.28, 6.507], [4.923, 3.544, 5.929], [3.281, 8.673, 9.39], [9.679, 10.195, 7.784], [1.196, 0.787, 19.829], [2.632, 2.402, 21.704], [10.406, 2.394, 21.898], [4.036, 7.643, 22.194], [2.664, 0.645, 23.655], [7.916, 0.646, 23.655], [10.209, 2.388, 19.399], [6.942, 7.804, 19.374], [10.4, 5.89, 21.903], [7.91, 4.144, 23.669], [1.323, 10.071, 15.775], [2.011, 2.924, 14.815], [9.42, 7.891, 20.15], [2.824, 5.569, 18.456], [9.283, 4.141, 22.194], [2.66, 4.142, 23.664], [0.225, 0.639, 23.713], [8.488, 2.207, 18.252], [2.623, 5.888, 21.707], [1.195, 7.149, 16.792], [7.873, 5.888, 21.708], [8.21, 6.144, 19.3], [7.882, 2.404, 21.708], [10.406, 9.388, 21.895], [3.973, 0.75, 20.063], [1.818, 7.896, 19.344], [1.374, 2.393, 23.286], [7.912, 7.641, 23.659], [4.412, 9.0, 17.916], [5.471, 7.648, 23.724], [5.04, 0.466, 18.388], [3.1, 7.408, 17.544], [9.275, 0.595, 20.171], [9.399, 4.213, 16.488], [4.036, 4.145, 22.193], [6.624, 2.396, 23.291], [5.152, 9.393, 21.902], [8.176, 5.777, 14.518], [3.446, 7.506, 15.516], [5.021, 1.296, 15.033], [10.133, 1.48, 15.977], [6.256, 8.67, 15.422], [10.167, 5.856, 18.622], [0.221, 7.642, 23.719], [6.287, 7.983, 17.274], [5.476, 0.645, 23.716], [9.288, 7.639, 22.191], [5.469, 4.144, 23.722], [7.893, 9.633, 19.495], [4.042, 0.646, 22.19], [2.66, 7.641, 23.661], [6.62, 5.894, 23.294], [5.157, 2.397, 21.901], [7.156, 2.693, 19.624], [5.149, 5.896, 21.908], [0.517, 9.372, 19.728], [2.63, 9.392, 21.706], [1.325, 5.744, 19.71], [1.606, 1.547, 16.242], [3.276, 1.326, 17.644], [1.372, 9.389, 23.286], [9.721, 9.559, 18.202], [7.882, 9.392, 21.707], [2.661, 2.218, 19.47], [0.218, 4.14, 23.72], [9.293, 0.641, 22.189], [6.622, 9.393, 23.288], [1.17, 3.79, 20.042], [3.97, 3.787, 19.955], [1.368, 5.888, 23.29], [6.587, 0.676, 19.872], [4.791, 4.519, 18.234], [6.897, 9.915, 17.736], [6.686, 4.724, 19.116], [1.457, 8.112, 14.946], [6.158, 10.332, 14.343], [6.918, 3.418, 14.553], [9.524, 9.928, 16.081], [8.299, 2.52, 16.062], [4.601, 3.329, 14.603], [4.149, 6.732, 13.692], [4.993, 6.461, 17.583], [9.857, 6.036, 16.351], [0.644, 5.48, 14.624], [5.038, 3.083, 12.554], [9.174, 6.993, 13.164], [7.861, 0.457, 15.1], [8.052, 6.776, 17.329], [8.967, 3.961, 20.105], [5.698, 2.479, 18.231], [1.085, 2.513, 17.948], [4.302, 3.899, 16.454], [5.53, 5.427, 14.394], [6.993, 5.165, 12.222]]}, "structure_after_r2SCAN": {"cell_angstrom": [10.5, 10.5, 29.0], "elements": "O Si O O Si O O O O O O O Si Si O O Si Si O O Si O O O O O O Si Si O Si Si O Si Si Si O Si O O O Si Si O O O O O Si Si O O Si Si O O O O O O Si O O O O Si O O O O Si O O O O Hf O O Hf O O O O O O O Hf O O O O O O Hf O O O O Hf O O O Hf Hf O O Hf Hf O O O O O O O O Hf O Hf O Hf Hf O Hf O Hf O Hf O Hf Hf O Hf O O Hf O Hf Hf O O Hf O Hf O O Tm Zr O Tm Tm Zr Zr O Zr O O Tm O O O O O O O O", "tags": "1110101000100111000001001001111110110001010111110001001000010100101100101222221122111122212121221122121111222111111212221222212121112121222112111111111111111111111111", "positions_angstrom": [[2.949, 3.145, 10.398], [1.613, 8.251, 11.715], [8.983, 3.022, 11.582], [10.174, 3.996, 5.276], [5.546, 1.758, 11.702], [6.128, 1.006, 5.754], [4.784, 0.44, 12.331], [4.032, 7.667, 8.377], [0.287, 7.834, 7.592], [8.171, 8.088, 7.942], [2.35, 9.685, 12.043], [9.475, 1.37, 5.667], [5.433, 10.312, 6.648], [3.869, 3.959, 9.516], [9.694, 8.757, 9.933], [8.005, 8.757, 12.083], [9.619, 8.668, 8.342], [2.504, 10.096, 6.91], [2.319, 4.42, 5.655], [2.261, 8.677, 6.108], [0.765, 8.012, 6.048], [6.869, 6.725, 10.051], [1.303, 0.606, 6.537], [10.314, 9.224, 5.437], [0.072, 8.505, 12.225], [5.412, 8.695, 6.331], [7.575, 3.194, 5.578], [1.459, 4.121, 13.838], [3.97, 9.607, 11.93], [5.286, 4.64, 9.908], [6.783, 4.691, 13.823], [8.449, 1.562, 11.239], [10.406, 4.097, 9.78], [4.936, 7.294, 7.073], [5.916, 5.737, 10.964], [10.157, 4.167, 11.385], [6.409, 2.52, 7.88], [6.594, 1.3, 8.942], [6.242, 6.45, 7.52], [5.484, 1.662, 10.086], [8.523, 5.543, 8.5], [9.337, 9.303, 11.418], [10.264, 0.127, 6.321], [8.023, 1.285, 9.673], [0.83, 3.694, 12.403], [2.123, 7.162, 12.772], [4.712, 6.451, 11.706], [4.517, 8.668, 13.112], [9.132, 2.937, 5.985], [0.816, 5.0, 5.908], [6.099, 10.469, 8.131], [2.012, 7.879, 10.189], [6.217, 2.586, 6.255], [9.75, 4.507, 8.374], [9.746, 5.662, 11.731], [9.269, 3.171, 7.589], [0.504, 5.069, 7.506], [4.152, 6.164, 6.197], [0.719, 6.55, 5.344], [4.296, 9.213, 10.406], [3.755, 4.588, 6.427], [2.986, 4.697, 13.676], [2.544, 9.824, 8.502], [3.454, 4.271, 7.991], [9.526, 0.4, 11.576], [7.463, 6.754, 8.513], [7.088, 1.375, 12.114], [9.433, 7.7, 14.787], [3.888, 0.28, 6.507], [4.923, 3.544, 5.929], [3.207, 8.628, 9.356], [9.679, 10.195, 7.784], [0.761, 0.46, 19.602], [2.168, 2.079, 21.44], [9.942, 2.07, 21.634], [3.572, 7.32, 21.93], [2.2, 0.322, 23.391], [7.452, 0.322, 23.391], [9.799, 2.047, 19.112], [6.544, 7.493, 19.127], [9.936, 5.567, 21.639], [7.446, 3.821, 23.406], [1.043, 9.736, 15.542], [1.912, 2.68, 14.615], [8.992, 7.587, 19.891], [2.389, 5.25, 18.189], [8.819, 3.817, 21.93], [2.196, 3.819, 23.4], [-0.239, 0.315, 23.45], [8.073, 1.862, 17.967], [2.159, 5.564, 21.443], [0.777, 6.958, 16.62], [7.409, 5.565, 21.444], [7.813, 5.815, 19.053], [7.418, 2.081, 21.444], [9.942, 9.065, 21.631], [3.536, 0.422, 19.809], [1.421, 7.564, 19.167], [0.909, 2.07, 23.022], [7.448, 7.318, 23.395], [3.993, 8.711, 17.684], [5.007, 7.325, 23.46], [4.631, 0.154, 18.143], [2.676, 7.132, 17.354], [8.831, 0.286, 19.913], [9.194, 3.884, 16.314], [3.572, 3.821, 21.93], [6.16, 2.073, 23.027], [4.688, 9.07, 21.638], [8.034, 5.485, 14.432], [3.096, 7.232, 15.354], [4.707, 1.047, 14.991], [9.882, 1.175, 15.566], [5.901, 8.235, 15.178], [9.766, 5.564, 18.409], [-0.243, 7.318, 23.455], [5.892, 7.631, 17.068], [5.012, 0.321, 23.452], [8.824, 7.316, 21.927], [5.005, 3.821, 23.459], [7.477, 9.328, 19.22], [3.578, 0.323, 21.926], [2.196, 7.318, 23.397], [6.156, 5.57, 23.03], [4.693, 2.074, 21.637], [6.748, 2.356, 19.369], [4.685, 5.573, 21.644], [0.104, 9.04, 19.504], [2.166, 9.068, 21.442], [0.927, 5.4, 19.47], [1.328, 1.217, 15.952], [2.893, 1.022, 17.39], [0.908, 9.065, 23.022], [9.334, 9.267, 17.955], [7.418, 9.068, 21.443], [2.236, 1.881, 19.213], [-0.246, 3.817, 23.456], [8.829, 0.317, 21.925], [6.158, 9.07, 23.024], [0.735, 3.443, 19.741], [3.49, 3.498, 19.748], [0.904, 5.565, 23.026], [6.165, 0.348, 19.619], [4.388, 4.249, 18.082], [6.461, 9.591, 17.474], [6.272, 4.41, 18.923], [1.094, 7.735, 14.672], [5.811, 10.056, 14.318], [6.672, 3.193, 14.428], [9.27, 9.614, 15.83], [8.07, 2.219, 15.811], [4.315, 3.092, 14.461], [3.998, 6.597, 13.618], [4.576, 6.18, 17.456], [9.512, 5.735, 16.145], [0.546, 5.228, 14.597], [4.952, 3.005, 12.449], [8.627, 6.872, 12.918], [7.551, 0.133, 14.955], [7.627, 6.404, 17.102], [8.546, 3.622, 19.834], [5.231, 2.194, 18.078], [0.673, 2.095, 17.664], [4.042, 3.691, 16.261], [5.35, 5.265, 14.317], [6.911, 5.164, 12.192]]}, "notes_on_the_results": {"known_limit": "Where our DFT code holds a lanthanide's 4f shell in the core, it uses pslibrary's PAW files with an added f projector. That projector was set by agreement with VASP, so a repeat in VASP isn't wholly independent. "}, "run_times": ["melt and quench of 2 cells with the learned potential PET-MAD, 64 runs (166 atoms): 2,627 to 6,850 s each on 4 vCPUs (AMD EPYC, Intel Xeon).", "r²SCAN relaxation in our DFT code, 128 runs (166 atoms): 137 to 1,995 s each on 16 vCPUs (AMD EPYC, Intel Xeon).", "HSE06 single point in our DFT code, 4 runs (166 atoms): 693 to 1,357 s each on 16 vCPUs (AMD EPYC, Intel Xeon)."]}